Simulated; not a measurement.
{"formula": "K5PuO6", "space_group": "C2/m", "property": "band gap", "method": {"name": "HSE06, without phonons or spin–orbit coupling", "program": "dft", "known_error": "We have no test on such magnets, and in our tests on four magnetic dioxides of actinides HSE06 missed the measured gap by 0.3 eV on average."}, "notes": ["The least direct gap is taken within one spin.", "Spin–orbit coupling, which is left out, splits a partly filled f shell, and may change this gap markedly.", "Coordinates of k are in the reciprocal axes of the conventional cell.", "The remaining notes are on the crystal's structure and ground state.", "A partly filled 5f shell has several states in r²SCAN, and a calculation can end in one that is up to 0.1 eV per atom above the lowest, with another gap and another ranking of the magnetic orders.", "r²SCAN puts the filled 5f levels of plutonium too high and the empty ones too low, so the real gap may be much wider than r²SCAN's, as it was by 1.5 to 2 eV in our tests of three dioxides.", "r²SCAN can choose the wrong magnetic order, or give one to a crystal that really has none."], "caution": "The crystal's structure or ground state is in some doubt; see the notes after the results.", "values": {"band_gap_eV": 3.54, "gap_type": "indirect, but nearly direct", "valence_top_at": "zone-boundary point k = (0, 1, 0.5)", "conduction_bottom_at": "Γ", "least_direct_gap_eV": 3.56, "least_direct_gap_at": "Γ", "band_gap_with_spin_orbit_eV": null}, "structure": {"cell": {"a": 6.493, "b": 11.094, "c": 6.332, "beta": 110.58}, "sites": [["K", "2a", 0, 0, 0], ["K", "4g", 0, 0.3298, 0], ["K", "4h", 0, 0.1659, 0.5], ["Pu", "2d", 0, 0.5, 0.5], ["O", "4i", 0.3138, 0, 0.6942], ["O", "8j", 0.1946, 0.3711, 0.7008]], "relaxed_in": "r²SCAN", "starting_structure": "a calculated one from the Alexandria database"}, "ground_state": {"method": "r²SCAN", "program": "dft", "energy_above_hull_meV_per_atom": 0, "band_gap_eV": 2.37, "band_gap_with_spin_orbit_eV": 1.81, "magnetic_order": "ferromagnetic", "kind_of_order_is_decided_in_this_method": false}, "notes_on_the_results": {"notes": ["Both edges belong to the majority spin.", "HSE06 with spin–orbit coupling isn't set up here for magnets. The change that the coupling makes in r²SCAN would leave a gap of 2.98 eV, but what it does to this partly filled shell there needn't hold in HSE06.", "The remaining notes are on the crystal's structure and ground state.", "The ground state's moments on plutonium are the spins alone, without the orbital moments that spin–orbit coupling brings. The real moments on plutonium, and their order, may be quite different, or they may vanish.", "The magnetic order is undecided, since the lowest states are too close to rank with confidence."]}, "run_times": {"this_property": ["HSE06 single point with band energies, 2 runs (12 atoms, 36 k-points, bands at 4 k-points, spin-polarised): 2.0 to 2.4 min each on 16 vCPUs (AMD EPYC).", "PBEsol+U single point, 2 runs (12 atoms, 18 k-points, spin-polarised): 10 to 14 s each on 4 vCPUs (Intel Xeon).", "PBEsol+U search for the lowest filling of the orbitals (12 atoms, 18 k-points, spin-polarised, light settings): 66 s on 4 vCPUs (Intel Xeon).", "Together these used 77 vCPU-minutes."]}}